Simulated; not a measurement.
{"formula": "Cs3Er2Br9", "space_group": "R-3c", "property": "refractive index and optical absorption", "method": {"name": "r²SCAN+rVV10 by independent particles, moved to HSE06's gap, without excitons, local fields, phonons or spin–orbit coupling", "program": "our DFT code"}, "notes": ["The 4f electrons of Er are held in the core, so every transition from or to them is missing, and the real crystal can absorb light below these onsets.", "The onsets rest on HSE06's gap, which is too narrow in such halides, and leave out excitons, which lower a real edge and so take back part of that error. In our tests on five, that gap lay from 1.5 eV under the measured edge of absorption to 0.3 above it.", "The remaining notes are on the crystal's structure and ground state.", "Er is calculated as trivalent, with its 4f electrons held in the core, so their moment and levels are left out. Its PAW file is pslibrary's, regenerated with an added f projector that was set by agreement with VASP.", "The gap in r²SCAN+rVV10 is usually too narrow, but the 4f levels that are left out, above all Pr's and Tb's, can really lie inside a wide gap, and make the real one narrower still."], "caution": "The crystal's structure or ground state is in some doubt; see the notes after the results.", "structure": {"cell": {"a": 13.442, "c": 19.081}, "sites": [["Cs", "18e", 0.3384, 0, 0.25], ["Er", "12c", 0, 0, 0.1501], ["Br", "18e", 0.8413, 0, 0.25], ["Br", "36f", 0.0058, 0.1786, 0.415]], "relaxed_in": "r²SCAN+rVV10", "starting_structure": "a measured one from the Crystallography Open Database"}, "values": {"refractive_index_at_long_wavelengths": 1.81, "electronic_permittivity": 3.27, "refractive_index_at_589_nm": 1.84, "refractive_index_at_589_nm_by_polarisation": {"across c": 1.85, "along c": 1.83}, "birefringence_at_long_wavelengths": 0.018, "birefringence_at_589_nm": 0.02, "abbe_number": 33, "onset_of_direct_absorption_at_1_per_μm_eV": 5.47, "onset_above_band_gap_eV": 0.21, "onset_of_direct_absorption_at_10_per_μm_eV": 5.54, "direct_absorption_at_589_nm_per_μm": 0, "efficiency_of_an_ideal_solar_cell_0.5_μm_thick_by_direct_absorption_percent": 0.0}, "ground_state": {"method": "r²SCAN+rVV10", "program": "our DFT code", "energy_above_hull_meV_per_atom": 0, "magnetic_order_without_4f_moments": "none"}, "notes_on_the_results": {"notes": ["Every transition is moved up by 0.72 eV, which makes the least direct gap 5.26 eV, as in HSE06. That is also its band gap.", "The transition across r²SCAN+rVV10's least direct gap, at Γ, is forbidden or nearly so: its Kane energy 2|p|²/m is under 0.01 eV. The first transition at that point whose mean Kane energy is 1 eV or more lies 0.23 eV higher.", "The polarisations' onsets lie close together: their spread, from where one reaches 1 per μm to where all do, is 0.04 eV.", "Up to 12 eV, the mean ε₂, smoothed, has peaks of 3.7 at 6.2 eV and 4.7 at 8.6 eV.", "The remaining notes are on the crystal's structure and ground state.", "Learned potentials relaxed some other structures of this formula and put them higher, and DFT didn't calculate them, so one may still be lower."], "on_the_method": {"known_error": "We have no test with 4f electrons held in the core, and in our tests on 54 other crystals with direct gaps over 1.2 eV, it missed the refractive index measured below the gap by 3% on average."}}, "run_times": {"this_property": ["Our DFT code, HSE06 single point with band energies (28 atoms, 9 k-points, bands at 3 k-points): 2.8 min on 32 vCPUs (AMD EPYC).", "Our DFT code, r²SCAN+rVV10 single point with independent-particle optics, 2 runs (28 atoms, 3×3×3 k-mesh): 35 s (1 k-point for the optics, 110 empty bands) and 12 min (188 empty bands) on 16 vCPUs (AMD EPYC).", "Together these used 4.8 vCPU-hours."]}}